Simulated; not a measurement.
{"formula": "LaMg11Ag", "space_group": "C2/m", "property": "surface energy and work function", "of": {"face": "(0 1 0)", "terminations": ["2 Mg, with 2 Mg at 1.12 Å and 2 Mg at 2.11 Å beneath it as cut", "2 Mg, with 2 Mg at 0.99 Å and LaMgAg at 2.52 Å beneath it as cut"]}, "method": {"name": "r²SCAN on a slab", "program": "dft", "known_error": "In our r²SCAN tests, work functions were 0.2 eV too low on average and up to 0.7 (37 faces of 16 crystals), and five elements' mean surface energies within 21% of measurement; compounds' are untested."}, "notes": ["The surface stress is rough: in our test on one face of a metal, it went from 0.8 to 1.9 N/m with the mesh and the thickness.", "The cut breaks 43.2 Mg–Mg (2.99 to 3.64 Å) and 4.8 La–Mg (3.91 Å) bonds per nm², for the two new faces together.", "The slab's two sides differ, so its energy and stress are their means, and any pair of numbers is in the order of the terminations.", "The slab is bare and stoichiometric. A learned potential (PET-OMat) chose its cut and starting positions, from which r²SCAN relaxed it, with its middle held. A reconstruction may have been missed, and no other thickness was tried."], "values": {"mean_surface_energy_J_per_m2": 0.92, "work_function_eV": [3.87, 3.67], "mean_tensile_surface_stress_averaged_over_directions_N_per_m": 0.3, "outer_atoms_move_out_from_slab_middle_A": [{"Mg": -0.02}, {"Mg": -0.22}]}, "structure": {"cell": {"a": 5.746, "b": 14.529, "c": 7.755, "beta": 110.81}, "sites": [["La", "2a", 0, 0, 0], ["Mg", "2c", 0, 0, 0.5], ["Mg", "4e", 0.25, 0.25, 0], ["Mg", "8j", 0.1011, 0.3949, 0.2196], ["Mg", "8j", 0.1814, 0.1732, 0.3571], ["Ag", "2d", 0, 0.5, 0.5]], "relaxed_in": "r²SCAN", "starting_structure": "a calculated one from the Alexandria database", "slab": {"atoms": 26, "thickness_A": 14.5, "surface_cell": {"a": 5.75, "b": 7.76, "gamma": 110.8}}}, "ground_state": {"method": "r²SCAN", "program": "dft", "energy_above_hull_meV_per_atom": 0, "magnetic_order": "none"}, "notes_on_the_results": {"notes": ["Another cut of this face gives 0.86 J/m²."]}, "run_times": {"this_property": ["The learned potential PET-OMat, first guess at the structure, which DFT may not use (13 atoms): 10 s on 4 vCPUs (AMD EPYC).", "The learned potential PET-OMat, screening and relaxations of candidate slabs, 3 runs (at most 112 atoms): from 65 s (1 face) to 5.6 min (13 faces) on 16 vCPUs, summing to 7.8 min.", "r²SCAN relaxation in a fixed cell, 7 runs (cell with vacuum): from 36 s (26 atoms, 49 k-points, 4 steps) to 2.2 min (39 atoms, 25 k-points, 4 steps) on 16 vCPUs, summing to 8.0 min.", "r²SCAN single point, 11 runs: from 19 s (13 atoms, 900 k-points) to 69 s (39 atoms, 49 k-points, cell with vacuum) on 16 vCPUs (AMD EPYC), summing to 7.5 min.", "Together these used 6.2 vCPU-hours.", "These runs were for 7 cuts of its faces together."]}}